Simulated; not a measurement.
{"series": "Core levels of the products of the adsorption of ZnEt2 on Si₀.₅Ge₀.₅(100)", "what_changes": "how the surface is ended", "about": "These values are gathered from the members' own records, and the series may have further members that aren't given here. A pair of members is compared in the methods that have both. The methods disagree on it if two put it in opposite orders, each by more than any stated margin, and it's otherwise too close to tell if one is within that margin. Signs are counted likewise. A percentage is null where the mean size is within the margin. Agreement between methods doesn't show that they're right.", "quantities": [{"quantity": "Zn 2p3/2 binding energy from the clean face's vacuum level, in eV", "methods_and_checks": ["Plane-wave PAW DFT in VASP 6.6.1, as the difference of total energies with and without a core hole, corrected on a surface for the hole's periodic images. Each functional takes the same structure, which r²SCAN+rVV10 in our DFT code relaxed, mostly from a learned potential's proposal. Each element's binding energies are tied to one measured line, so the functionals' agreement on their size shows little, and it's their changes between members that test them. The runs have a frozen core, and on our test molecules r²SCAN's 2p shifts of Al, Si, P and S were on average 6 to 7% larger than all-electron PySCF's, by up to 0.6 eV, and some metals' were off by as large a share or more. A small shift whose initial- and final-state parts nearly cancel can be off by a larger one. A member with unlike atoms of an element gives the sort that its note names. Unless the quantity names an element, that atom can be of another element from one member to the next, as the one that binds comes first. Outside metals each face has its own zero, its vacuum level, so a change of binding energy between faces includes that of their potentials, and spectra wouldn't show it as it stands. Members can differ in their site and coverage, and their own records have the known errors."], "members": [{"member": "bare Si₀.₅Ge₀.₅(100), with buckled dimers (p(2×2))", "note": "2p3/2 of Zn in C2H5Zn, bonded to C, and to Ge of the surface; its sort is unchecked against measurements", "r²SCAN": 1027.47, "HSE06": 1027.49, "PBEsol": 1027.31}, {"member": "Si₀.₅Ge₀.₅(100)-(2×1), with one Cl on each dimer atom", "note": "2p3/2 of Zn in C2H5Zn, bonded to C, and to 2 Cl of the surface; its sort is unchecked against measurements", "r²SCAN": 1027.99, "HSE06": 1028.03, "PBEsol": 1027.81}, {"member": "Si₀.₅Ge₀.₅(100)-(2×1), with one H on each dimer atom", "note": "2p3/2 of Zn in C2H5Zn, bonded to C, and to Ge of the surface; its sort is unchecked against measurements", "r²SCAN": 1027.22, "HSE06": 1027.24, "PBEsol": 1027.09}, {"member": "Si₀.₅Ge₀.₅(100), with OH on each dimer's Si and H on its Ge, on alternate sides of the row", "note": "2p3/2 of Zn in C2H5Zn, bonded to C, and to O and Ge of the surface; its sort is unchecked against measurements", "r²SCAN": 1026.44, "HSE06": 1026.48, "PBEsol": 1026.34}], "agreement": {"margin": 0.1, "all methods": {"on_each_member's_sign": {"agree": 4, "disagree": 0}, "on_each_pair's_order": {"agree": 6, "disagree": 0}}, "HSE06 against r²SCAN": {"on_each_member's_sign": {"agree": 4, "disagree": 0}, "on_each_pair's_order": {"agree": 6, "disagree": 0}, "mean_difference": 0.03, "mean_absolute_difference_as_percent_of_the_mean_size": 0.0, "mean_absolute_difference_in_changes_between_members_as_percent_of_their_mean_size": 1.6}, "PBEsol against r²SCAN": {"on_each_member's_sign": {"agree": 4, "disagree": 0}, "on_each_pair's_order": {"agree": 6, "disagree": 0}, "mean_difference": -0.143, "mean_absolute_difference_as_percent_of_the_mean_size": 0.0, "mean_absolute_difference_in_changes_between_members_as_percent_of_their_mean_size": 5.5}}}, {"quantity": "shift from free ZnEt2's Zn bonded to 2 C, in eV", "methods_and_checks": ["Plane-wave PAW DFT in VASP 6.6.1, as the difference of total energies with and without a core hole, corrected on a surface for the hole's periodic images. Each functional takes the same structure, which r²SCAN+rVV10 in our DFT code relaxed, mostly from a learned potential's proposal. Each element's binding energies are tied to one measured line, so the functionals' agreement on their size shows little, and it's their changes between members that test them. The runs have a frozen core, and on our test molecules r²SCAN's 2p shifts of Al, Si, P and S were on average 6 to 7% larger than all-electron PySCF's, by up to 0.6 eV, and some metals' were off by as large a share or more. A small shift whose initial- and final-state parts nearly cancel can be off by a larger one. A member with unlike atoms of an element gives the sort that its note names. Unless the quantity names an element, that atom can be of another element from one member to the next, as the one that binds comes first. Outside metals each face has its own zero, its vacuum level, so a change of binding energy between faces includes that of their potentials, and spectra wouldn't show it as it stands. Members can differ in their site and coverage, and their own records have the known errors."], "members": [{"member": "bare Si₀.₅Ge₀.₅(100), with buckled dimers (p(2×2))", "note": "2p3/2 of Zn in C2H5Zn, bonded to C, and to Ge of the surface; counted from free ZnEt2's Zn bonded to 2 C; its sort is unchecked against measurements", "r²SCAN": -0.95, "HSE06": -0.92, "PBEsol": -1.06}, {"member": "Si₀.₅Ge₀.₅(100)-(2×1), with one Cl on each dimer atom", "note": "2p3/2 of Zn in C2H5Zn, bonded to C, and to 2 Cl of the surface; counted from free ZnEt2's Zn bonded to 2 C; its sort is unchecked against measurements", "r²SCAN": -0.43, "HSE06": -0.37, "PBEsol": -0.55}, {"member": "Si₀.₅Ge₀.₅(100)-(2×1), with one H on each dimer atom", "note": "2p3/2 of Zn in C2H5Zn, bonded to C, and to Ge of the surface; counted from free ZnEt2's Zn bonded to 2 C; its sort is unchecked against measurements", "r²SCAN": -1.2, "HSE06": -1.17, "PBEsol": -1.28}, {"member": "Si₀.₅Ge₀.₅(100), with OH on each dimer's Si and H on its Ge, on alternate sides of the row", "note": "2p3/2 of Zn in C2H5Zn, bonded to C, and to O and Ge of the surface; counted from free ZnEt2's Zn bonded to 2 C; its sort is unchecked against measurements", "r²SCAN": -1.98, "HSE06": -1.92, "PBEsol": -2.03}], "agreement": {"margin": 0.1, "all methods": {"on_each_member's_sign": {"agree": 4, "disagree": 0}, "on_each_pair's_order": {"agree": 6, "disagree": 0}}, "HSE06 against r²SCAN": {"on_each_member's_sign": {"agree": 4, "disagree": 0}, "on_each_pair's_order": {"agree": 6, "disagree": 0}, "mean_difference": 0.045, "mean_absolute_difference_as_percent_of_the_mean_size": 3.9, "mean_absolute_difference_in_changes_between_members_as_percent_of_their_mean_size": 2.4}, "PBEsol against r²SCAN": {"on_each_member's_sign": {"agree": 4, "disagree": 0}, "on_each_pair's_order": {"agree": 6, "disagree": 0}, "mean_difference": -0.09, "mean_absolute_difference_as_percent_of_the_mean_size": 7.9, "mean_absolute_difference_in_changes_between_members_as_percent_of_their_mean_size": 4.9}}}, {"quantity": "C 1s binding energy from the clean face's vacuum level, in eV", "methods_and_checks": ["Plane-wave PAW DFT in VASP 6.6.1, as the difference of total energies with and without a core hole, corrected on a surface for the hole's periodic images. Each functional takes the same structure, which r²SCAN+rVV10 in our DFT code relaxed, mostly from a learned potential's proposal. Each element's binding energies are tied to one measured line, so the functionals' agreement on their size shows little, and it's their changes between members that test them. The runs have a frozen core, and on our test molecules r²SCAN's 2p shifts of Al, Si, P and S were on average 6 to 7% larger than all-electron PySCF's, by up to 0.6 eV, and some metals' were off by as large a share or more. A small shift whose initial- and final-state parts nearly cancel can be off by a larger one. A member with unlike atoms of an element gives the sort that its note names. Unless the quantity names an element, that atom can be of another element from one member to the next, as the one that binds comes first. Outside metals each face has its own zero, its vacuum level, so a change of binding energy between faces includes that of their potentials, and spectra wouldn't show it as it stands. Members can differ in their site and coverage, and their own records have the known errors."], "members": [{"member": "bare Si₀.₅Ge₀.₅(100), with buckled dimers (p(2×2))", "note": "1s of C in C2H5, bonded to 2 H and C, and to Si of the surface; its sort is unchecked against measurements", "r²SCAN": 288.86, "HSE06": 288.85, "PBEsol": 288.89}, {"member": "Si₀.₅Ge₀.₅(100)-(2×1), with one Cl on each dimer atom", "note": "1s of C in C2H5, bonded to 2 H and C, and to Ge of the surface; its sort is unchecked against measurements", "r²SCAN": 289.48, "HSE06": 289.54, "PBEsol": 289.49}, {"member": "Si₀.₅Ge₀.₅(100)-(2×1), with one H on each dimer atom", "note": "1s of C in C2H5, bonded to 2 H and C, and to Si of the surface; its sort is unchecked against measurements", "r²SCAN": 289.0, "HSE06": 289.03, "PBEsol": 289.01}, {"member": "Si₀.₅Ge₀.₅(100), with OH on each dimer's Si and H on its Ge, on alternate sides of the row", "note": "1s of C in C2H5, bonded to 2 H and C, and to Si of the surface; its sort is unchecked against measurements", "r²SCAN": 288.42, "HSE06": 288.48, "PBEsol": 288.46}], "agreement": {"margin": 0.1, "all methods": {"on_each_member's_sign": {"agree": 4, "disagree": 0}, "on_each_pair's_order": {"agree": 6, "disagree": 0}}, "HSE06 against r²SCAN": {"on_each_member's_sign": {"agree": 4, "disagree": 0}, "on_each_pair's_order": {"agree": 6, "disagree": 0}, "mean_difference": 0.035, "mean_absolute_difference_as_percent_of_the_mean_size": 0.0, "mean_absolute_difference_in_changes_between_members_as_percent_of_their_mean_size": 7.2}, "PBEsol against r²SCAN": {"on_each_member's_sign": {"agree": 4, "disagree": 0}, "on_each_pair's_order": {"agree": 6, "disagree": 0}, "mean_difference": 0.0225, "mean_absolute_difference_as_percent_of_the_mean_size": 0.0, "mean_absolute_difference_in_changes_between_members_as_percent_of_their_mean_size": 3.3}}}, {"quantity": "shift from free ZnEt2's C bonded to 2 H, C and Zn, in eV", "methods_and_checks": ["Plane-wave PAW DFT in VASP 6.6.1, as the difference of total energies with and without a core hole, corrected on a surface for the hole's periodic images. Each functional takes the same structure, which r²SCAN+rVV10 in our DFT code relaxed, mostly from a learned potential's proposal. Each element's binding energies are tied to one measured line, so the functionals' agreement on their size shows little, and it's their changes between members that test them. The runs have a frozen core, and on our test molecules r²SCAN's 2p shifts of Al, Si, P and S were on average 6 to 7% larger than all-electron PySCF's, by up to 0.6 eV, and some metals' were off by as large a share or more. A small shift whose initial- and final-state parts nearly cancel can be off by a larger one. A member with unlike atoms of an element gives the sort that its note names. Unless the quantity names an element, that atom can be of another element from one member to the next, as the one that binds comes first. Outside metals each face has its own zero, its vacuum level, so a change of binding energy between faces includes that of their potentials, and spectra wouldn't show it as it stands. Members can differ in their site and coverage, and their own records have the known errors."], "members": [{"member": "bare Si₀.₅Ge₀.₅(100), with buckled dimers (p(2×2))", "note": "1s of C in C2H5, bonded to 2 H and C, and to Si of the surface; counted from free ZnEt2's C bonded to 2 H, C and Zn; its sort is unchecked against measurements", "r²SCAN": -0.6, "HSE06": -0.61, "PBEsol": -0.72}, {"member": "Si₀.₅Ge₀.₅(100)-(2×1), with one Cl on each dimer atom", "note": "1s of C in C2H5, bonded to 2 H and C, and to Ge of the surface; counted from free ZnEt2's C bonded to 2 H, C and Zn; its sort is unchecked against measurements", "r²SCAN": 0.02, "HSE06": 0.07, "PBEsol": -0.13}, {"member": "Si₀.₅Ge₀.₅(100)-(2×1), with one H on each dimer atom", "note": "1s of C in C2H5, bonded to 2 H and C, and to Si of the surface; counted from free ZnEt2's C bonded to 2 H, C and Zn; its sort is unchecked against measurements", "r²SCAN": -0.46, "HSE06": -0.43, "PBEsol": -0.6}, {"member": "Si₀.₅Ge₀.₅(100), with OH on each dimer's Si and H on its Ge, on alternate sides of the row", "note": "1s of C in C2H5, bonded to 2 H and C, and to Si of the surface; counted from free ZnEt2's C bonded to 2 H, C and Zn; its sort is unchecked against measurements", "r²SCAN": -1.03, "HSE06": -0.98, "PBEsol": -1.16}], "agreement": {"margin": 0.1, "all methods": {"on_each_member's_sign": {"agree": 3, "disagree": 0, "too_close_to_tell": 1}, "on_each_pair's_order": {"agree": 6, "disagree": 0}}, "HSE06 against r²SCAN": {"on_each_member's_sign": {"agree": 3, "disagree": 0, "too_close_to_tell": 1}, "on_each_pair's_order": {"agree": 6, "disagree": 0}, "mean_difference": 0.03, "mean_absolute_difference_as_percent_of_the_mean_size": 6.6, "mean_absolute_difference_in_changes_between_members_as_percent_of_their_mean_size": 6.1}, "PBEsol against r²SCAN": {"on_each_member's_sign": {"agree": 3, "disagree": 0, "too_close_to_tell": 1}, "on_each_pair's_order": {"agree": 6, "disagree": 0}, "mean_difference": -0.135, "mean_absolute_difference_as_percent_of_the_mean_size": 25.6, "mean_absolute_difference_in_changes_between_members_as_percent_of_their_mean_size": 3.0}}}, {"quantity": "shift from free ZnEt2's C bonded to 3 H and C, in eV", "methods_and_checks": ["Plane-wave PAW DFT in VASP 6.6.1, as the difference of total energies with and without a core hole, corrected on a surface for the hole's periodic images. Each functional takes the same structure, which r²SCAN+rVV10 in our DFT code relaxed, mostly from a learned potential's proposal. Each element's binding energies are tied to one measured line, so the functionals' agreement on their size shows little, and it's their changes between members that test them. The runs have a frozen core, and on our test molecules r²SCAN's 2p shifts of Al, Si, P and S were on average 6 to 7% larger than all-electron PySCF's, by up to 0.6 eV, and some metals' were off by as large a share or more. A small shift whose initial- and final-state parts nearly cancel can be off by a larger one. A member with unlike atoms of an element gives the sort that its note names. Unless the quantity names an element, that atom can be of another element from one member to the next, as the one that binds comes first. Outside metals each face has its own zero, its vacuum level, so a change of binding energy between faces includes that of their potentials, and spectra wouldn't show it as it stands. Members can differ in their site and coverage, and their own records have the known errors."], "members": [{"member": "bare Si₀.₅Ge₀.₅(100), with buckled dimers (p(2×2))", "note": "1s of C in C2H5, bonded to 3 H and C; counted from free ZnEt2's C bonded to 3 H and C; its sort is unchecked against measurements", "r²SCAN": -0.97, "HSE06": -0.99, "PBEsol": -1.06}, {"member": "Si₀.₅Ge₀.₅(100)-(2×1), with one Cl on each dimer atom", "note": "1s of C in C2H5, bonded to 3 H and C; counted from free ZnEt2's C bonded to 3 H and C; its sort is unchecked against measurements", "r²SCAN": -0.58, "HSE06": -0.56, "PBEsol": -0.68}, {"member": "Si₀.₅Ge₀.₅(100)-(2×1), with one H on each dimer atom", "note": "1s of C in C2H5, bonded to 3 H and C; counted from free ZnEt2's C bonded to 3 H and C; its sort is unchecked against measurements", "r²SCAN": -0.64, "HSE06": -0.64, "PBEsol": -0.72}, {"member": "Si₀.₅Ge₀.₅(100), with OH on each dimer's Si and H on its Ge, on alternate sides of the row", "note": "1s of C in C2H5, bonded to 3 H and C; counted from free ZnEt2's C bonded to 3 H and C; its sort is unchecked against measurements", "r²SCAN": -1.31, "HSE06": -1.29, "PBEsol": -1.39}], "agreement": {"margin": 0.1, "all methods": {"on_each_member's_sign": {"agree": 4, "disagree": 0}, "on_each_pair's_order": {"agree": 5, "disagree": 0, "too_close_to_tell": 1}}, "HSE06 against r²SCAN": {"on_each_member's_sign": {"agree": 4, "disagree": 0}, "on_each_pair's_order": {"agree": 5, "disagree": 0, "too_close_to_tell": 1}, "mean_difference": 0.005, "mean_absolute_difference_as_percent_of_the_mean_size": 1.7, "mean_absolute_difference_in_changes_between_members_as_percent_of_their_mean_size": 5.6}, "PBEsol against r²SCAN": {"on_each_member's_sign": {"agree": 4, "disagree": 0}, "on_each_pair's_order": {"agree": 5, "disagree": 0, "too_close_to_tell": 1}, "mean_difference": -0.0875, "mean_absolute_difference_as_percent_of_the_mean_size": 10.0, "mean_absolute_difference_in_changes_between_members_as_percent_of_their_mean_size": 2.8}}}, {"quantity": "shift from the substrate's own line, of a surface atom that the species has changed, in eV", "methods_and_checks": ["Plane-wave PAW DFT in VASP 6.6.1, as the difference of total energies with and without a core hole, corrected on a surface for the hole's periodic images. Each functional takes the same structure, which r²SCAN+rVV10 in our DFT code relaxed, mostly from a learned potential's proposal. Each element's binding energies are tied to one measured line, so the functionals' agreement on their size shows little, and it's their changes between members that test them. The runs have a frozen core, and on our test molecules r²SCAN's 2p shifts of Al, Si, P and S were on average 6 to 7% larger than all-electron PySCF's, by up to 0.6 eV, and some metals' were off by as large a share or more. A small shift whose initial- and final-state parts nearly cancel can be off by a larger one. A member with unlike atoms of an element gives the sort that its note names. Unless the quantity names an element, that atom can be of another element from one member to the next, as the one that binds comes first. Outside metals each face has its own zero, its vacuum level, so a change of binding energy between faces includes that of their potentials, and spectra wouldn't show it as it stands. Members can differ in their site and coverage, and their own records have the known errors."], "members": [{"member": "bare Si₀.₅Ge₀.₅(100), with buckled dimers (p(2×2))", "note": "3d5/2 of surface Ge bonded to 3 Si, and to Zn of the species; its sort is unchecked against measurements", "r²SCAN": -0.11, "HSE06": -0.08, "PBEsol": -0.08}, {"member": "Si₀.₅Ge₀.₅(100)-(2×1), with one Cl on each dimer atom", "note": "3d5/2 of surface Ge bonded to 2 Si and Ge, and to C of the species; its sort is unchecked against measurements", "r²SCAN": -0.01, "HSE06": 0.0, "PBEsol": -0.01}, {"member": "Si₀.₅Ge₀.₅(100)-(2×1), with one H on each dimer atom", "note": "2p3/2 of surface Si bonded to H, Si and Ge, and to C of the species; its sort is unchecked against measurements", "r²SCAN": 0.34, "HSE06": 0.34, "PBEsol": 0.25}, {"member": "Si₀.₅Ge₀.₅(100), with OH on each dimer's Si and H on its Ge, on alternate sides of the row", "note": "2p3/2 of surface Si bonded to O, Si and Ge, and to C of the species; its sort is unchecked against measurements", "r²SCAN": 1.16, "HSE06": 1.15, "PBEsol": 1.01}], "agreement": {"margin": 0.1, "all methods": {"on_each_member's_sign": {"agree": 2, "disagree": 0, "too_close_to_tell": 2}, "on_each_pair's_order": {"agree": 5, "disagree": 0, "too_close_to_tell": 1}}, "HSE06 against r²SCAN": {"on_each_member's_sign": {"agree": 2, "disagree": 0, "too_close_to_tell": 2}, "on_each_pair's_order": {"agree": 5, "disagree": 0, "too_close_to_tell": 1}, "mean_difference": 0.0075, "mean_absolute_difference_as_percent_of_the_mean_size": 3.1, "mean_absolute_difference_in_changes_between_members_as_percent_of_their_mean_size": 3.1}, "PBEsol against r²SCAN": {"on_each_member's_sign": {"agree": 2, "disagree": 0, "too_close_to_tell": 2}, "on_each_pair's_order": {"agree": 5, "disagree": 0, "too_close_to_tell": 1}, "mean_difference": -0.0525, "mean_absolute_difference_as_percent_of_the_mean_size": 16.7, "mean_absolute_difference_in_changes_between_members_as_percent_of_their_mean_size": 15.1}}}]}